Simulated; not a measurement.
{"formula": "La2Zn5In3", "space_group": "Ibam", "property": "relaxed structure and formation energy", "method": {"name": "r²SCAN", "program": "dft", "known_error": "On alloys and other crystals with few anions or none in our tests, it missed measured formation enthalpies by 0.05 eV per atom and volumes by 1.5% on average. Its competing phases and elements may have used any of our builds. Put on one zero, their energies agreed within 0.13 meV per atom in nine of ten, but about one magnetic run in fifty ended in another state."}, "notes": ["A learned potential took the relaxation's first steps, and DFT finished it. No distortion of lower symmetry was looked for, except any that an order of spins or orbitals brings, so the crystal may be unstable against one.", "The hull is built from a list of measured and predicted phases of these elements, in the same method. Most of those were relaxed by a learned potential and then loosely by DFT, which in a few left the potential's cell as it was.", "The states at the Fermi level are averaged over about 0.1 eV.", "A label such as Zn1 counts that element's sites, in the structure's order.", "The formation energy is relative to double hcp La, hcp Zn and tetragonal In.", "Our list of phases has no other structure of this formula, so none was compared."], "values": {"formation_energy_eV_per_atom": -0.46, "energy_above_hull_meV_per_atom": 20, "cohesive_energy_eV_per_atom": 2.7, "band_gap_eV": 0.0, "states_at_fermi_level_per_eV_per_atom": 0.3, "unenhanced_sommerfeld_coefficient_mJ_per_K2_per_mol_of_atoms": 0.71, "density_g_per_cm3": 7.17, "volume_Å3_per_atom": 21.99, "magnetic_order": "none", "dimensions_of_bonding": 3, "is_polar": false, "nearest_neighbours_Å": {"Zn–Zn": 2.53, "Zn–In": 2.6, "La–Zn": 3.3}, "neighbours": {"La": "10 Zn at 3.30 to 3.56 Å and 6 In (3 at 3.41, 1 at 3.48 and 2 at 3.61 Å)", "Zn1": "4 In at 2.68 Å, 4 Zn (2 at 3.17 and 2 at 3.37 Å) and 4 La at 3.46 Å", "Zn2": "5 Zn (2 at 2.53, 2 at 3.17 and 1 at 3.37 Å), 3 In (2 at 2.71 and 1 at 2.97 Å) and 4 La (2 at 3.53 and 2 at 3.56 Å) [distorted cuboctahedron]", "Zn3": "2 Zn at 2.53 Å, 3 In (1 at 2.60 and 2 at 2.74 Å) and 4 La (1 at 3.30, 2 at 3.44 and 1 at 3.52 Å)", "In1": "6 Zn (4 at 2.74 and 2 at 2.97 Å), 2 In at 3.17 Å and 4 La at 3.61 Å [distorted cuboctahedron]", "In2": "5 Zn (1 at 2.60, 2 at 2.68 and 2 at 2.71 Å) and 4 La (3 at 3.41 and 1 at 3.48 Å)"}, "lowest_mixture_of_other_formulas": [{"formula": "LaZn2In2", "space_group": "I4/mmm", "share_of_atoms": 0.636, "formation_energy_eV_per_atom": -0.514, "structure_is_by_analogy": true}, {"formula": "La3Zn22", "space_group": "I4_1/amd", "share_of_atoms": 0.227, "formation_energy_eV_per_atom": -0.314, "structure_is_from": "the Materials Project"}, {"formula": "LaZnIn", "space_group": "P6_3mc", "share_of_atoms": 0.136, "formation_energy_eV_per_atom": -0.6, "structure_is_from": "our own calculations"}], "energy_above_that_mixture_meV_per_atom": 20}, "structure": {"cell": {"a": 10.961, "b": 12.674, "c": 6.332}, "sites": [["La", "8j", 0.2413, 0.1246, 0], ["Zn", "4a", 0, 0, 0.25], ["Zn", "8g", 0, 0.2656, 0.25], ["Zn", "8j", 0.1358, 0.368, 0], ["In", "4b", 0.5, 0, 0.25], ["In", "8j", 0.1266, 0.8685, 0]], "relaxed_in": "r²SCAN", "before_relaxation": {"source": "a calculated one from the Alexandria database", "space_group": "Ibam", "cell": {"a": 11.081, "b": 12.714, "c": 6.39}, "sites": [["La", "8j", 0.2418, 0.1245, 0], ["Zn", "4a", 0, 0, 0.25], ["Zn", "8g", 0, 0.2642, 0.25], ["Zn", "8j", 0.1359, 0.3679, 0], ["In", "4b", 0.5, 0, 0.25], ["In", "8j", 0.1283, 0.8692, 0]]}}, "notes_on_the_results": {"notes": ["No lower state came from starting with parallel or opposed spins.", "Its electrons could fill whole bands, but these overlap the next by at least 1.21 eV."]}, "run_times": {"relaxation_and_ground_state": ["The learned potential PET-MAD, first guess at the structure, which DFT may not use (20 atoms): 20 s on 4 vCPUs (AMD EPYC).", "r²SCAN single point, 2 runs (20 atoms): 32 s (24 k-points, spin-polarised) and 38 s (96 k-points, light settings) on 4 vCPUs (Intel Xeon).", "r²SCAN single point, 9 runs: from 12 s to 35 s (both of those: 20 atoms, 96 k-points, spin-polarised, light settings) on 16 vCPUs, summing to 3.2 min.", "r²SCAN relaxation (20 atoms, 96 k-points, 5 steps): 10 s on 16 vCPUs (AMD EPYC).", "r²SCAN single point with band energies (20 atoms, 135 k-points, bands at 117 k-points): 21 s on 16 vCPUs (AMD EPYC).", "Together these used 65 vCPU-minutes."]}}